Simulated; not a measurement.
{"formula": "SrPdBi", "space_group": "Pnma", "property": "dilute substitutional solute", "of": {"solute": "Mn"}, "method": {"name": "r²SCAN+rVV10 supercell, relaxed in a fixed cell and corrected for its strain", "program": "dft", "known_error": "In pure non-magnetic metals, plain r²SCAN missed 22 measured heats of solution by 0.13 eV on average and up to 0.5, 32 changes of volume by 0.6 Å³ and up to 3.8, with transition metals' the worst, and 18 bindings with a vacancy by 0.07 eV and up to 0.2, and all three heats at saturation were 0.3 to 0.7 eV too high; no compound was checked."}, "notes": ["One atom of Mn took the place of one of Pd or Sr or Bi in a supercell of 48 atoms that repeats every 11.4 Å, and the atoms were relaxed in the fixed cell. Each of three unlike sites was calculated.", "The values leave out spin–orbit coupling."], "caution": "The crystal's structure or ground state is in some doubt; see the notes after the results.", "values": {"replaces": "Pd", "heat_of_solution_from_its_element_eV": 0.3, "chemical_potential_of_the_replaced_atom_for_that_heat_from_its_element_eV": -0.45, "heat_of_solution_at_saturation_eV": 0.93, "change_of_volume_Å3_per_solute_atom": 6.1, "solute_moment_μB": 4.2}, "structure": {"cell": {"a": 7.855, "b": 4.838, "c": 8.201}, "sites": [["Sr", "4c", 0.0098, 0.25, 0.1997], ["Pd", "4c", 0.3126, 0.25, 0.9181], ["Bi", "4c", 0.19, 0.25, 0.5915]], "relaxed_in": "r²SCAN+rVV10", "starting_structure": "a calculated one from the Open Quantum Materials Database"}, "ground_state": {"method": "r²SCAN+rVV10", "program": "dft", "energy_above_hull_meV_per_atom": 0, "magnetic_order": "none"}, "notes_on_the_results": {"notes": ["Its heat of solution on Pd is 0.30 eV, counted from antiferromagnetic δ-Mn (space group Im-3m, lower in r²SCAN+rVV10 than its usual form). That is for the growth of the host that favours the solute most, with a chemical potential, counted from the element at 0 K, of −0.45 eV for Pd, in equilibrium with solid Sr₁₁Bi₁₀ from the Materials Project and solid Sr₂Pd₃Bi₄ (structure by analogy). The heat would be 0.91 eV on Sr and 1.00 eV on Bi, in the growth that favours each. So those differences needn't be site preferences. The Mn prefers the site of Pd to that of Sr by 0.63 eV where the host is grown poorest in Pd, the site of Pd to that of Sr by 0.62 eV where it is poorest in Sr, and the site of Pd to that of Bi by 0.55 eV where it is poorest in Bi. At saturation the heat on Pd is 0.93 eV, with chemical potentials, counted from the elements at 0 K, of −0.63 eV for Mn and −0.45 eV for Pd, in equilibrium with solid Sr₁₁Bi₁₀ from the Materials Project, solid MnPd from the Materials Project and solid Sr₂Pd₃Bi₄ (structure by analogy). That heat depends on how stable solid Sr₂Pd₃Bi₄ really is, for which only a predicted structure was used. The higher the heat at saturation, the less dissolves.", "With the Mn on Pd, relaxing moves the nearest atoms: 4 Bi by between 0.03 Å inwards and 0.07 Å outwards; 3 Sr by 0.08 Å outwards. The Mn ends 0.16 Å off the site, and as nearest neighbours has 4 Bi at 2.81 to 2.88 Å and 4 Sr at 3.33 to 3.50 Å. By the cell's stress and the host's bulk modulus, each atom of Mn would swell the crystal by 6.1 Å³, or 24% of a mean atom's volume. The Mn has a moment of 4.16 μB. A real solute's may fluctuate or be screened, which this calculation can't show, and its size and heat depend on it. The cell has a net moment of 4.04 μB, along the solute's.", "On Sr the Mn would change the volume by −11.7 Å³, ends 0.52 Å off the site, has a moment of 4.46 μB, and has 3 Pd at 2.85 to 2.92 Å and 5 Bi at 3.19 to 3.35 Å. On Bi it would change the volume by −7.1 Å³, has a moment of 4.30 μB, and has 4 Pd at 2.65 to 2.74 Å and 2 Sr at 3.32 Å.", "No site between the atoms was calculated. Each cell was relaxed again after the Mn had been pushed 0.3 Å off its place, so that no symmetry could hold it. That gained no more than 0.02 eV. A lower form may still have been missed. Zero-point motion and the entropy of vibrations are left out.", "The remaining notes are on the crystal's structure and ground state.", "Learned potentials relaxed some other structures of this formula and put them higher, and DFT didn't calculate them, so one may still be lower."]}, "run_times": {"this_property": ["Choice of a supercell: 2 s on 16 vCPUs (AMD EPYC).", "r²SCAN+rVV10 single point, 9 runs: from 23 s (12 atoms, 500 k-points) to 9.7 min (48 atoms, 5×5×5 k-mesh, spin-polarised) on 16 vCPUs (Intel Xeon), summing to 29 min.", "r²SCAN+rVV10 relaxation in a fixed cell, 12 runs (48 atoms, 16 k-points): from 32 s (4 steps) to 3.8 min (spin-polarised, 5 steps) on 16 vCPUs, summing to 26 min.", "Together these used 14 vCPU-hours.", "Its runs, timed or not, include those on the perfect crystal, but not any shared ones behind its elements' energies and its competing phases."]}}